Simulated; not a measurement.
{"title": "Dissociative adsorption, on bare Nb(110): WF₆ dissociates at its bond to F", "sort": "dissociative adsorption", "process": "Steps of this sort occur in chemical vapour and atomic layer deposition. These molecules and this surface are one of many combinations that were calculated for comparison, and need not be a working process.", "equation": "WF₆ → WF₅* + F*", "notation": "A star marks what is bound to the surface.", "surface": "bare Nb(110)", "molecules": ["WF₆, tungsten hexafluoride"], "series": [{"series": "on several surfaces: WF₆ dissociates at its bond to F", "what_changes": "the surface", "here": "bare Nb(110)"}, {"series": "on bare Nb(110): WL₆ dissociates at its bond to L", "what_changes": "the ligand L", "here": "F"}], "method": {"slab": "The slab was cut from the bulk crystal, with 4 atomic layers. The lowest 2 are held at the bulk's places. The cell has r²SCAN+rVV10's own lattice constants. For this record DFT relaxed all but the 32 held atoms of the slab's 64 (Nb₆₄), in a periodic cell of 11.41 by 11.41 Å at 109° (1.23 nm²) that is 25 Å high.", "dft": "Plane-wave PAW DFT in our DFT code, with a cutoff of 570 eV (around which the plane waves fade out), a 3×3 mesh of k-points centred on Γ, Gaussian smearing of 0.2 eV and a dipole correction. Each gas is one molecule in a box, at the same cutoff. Structures were converged on r²SCAN+rVV10's own forces, to 0.03 eV/Å unless a doubt says otherwise, by our optimiser, in which a learned potential only chooses the next point. Each energy is then a single point with a search for lower electronic states, magnetic ones included. The values in rev-vdW-DF2 and RPBE are such single points on r²SCAN+rVV10's structures, and not those methods' own minima or saddles. RPBE has no dispersion term, so can put a state that dispersion binds, as it does a large adsorbed molecule, far too high.", "search": "Paths were searched with the potential PET-MAD (PET-MAD-S 1.6, learned from r²SCAN without spin), with D3(BJ) added. From 8 choices of reacting atoms it relaxed 263 poses with the bonds half made, tried to climb from 42 of them to saddles, and drove the bonds from 20 other starts, and found 11 paths, repeats included. The choices were of these sorts: over one Nb atom; with the molecule's W brought to a Nb atom bonded to ten Nb, and its F to a Nb atom bonded to ten Nb; with only the ligand brought to a Nb atom bonded to ten Nb. A second learned potential made 153 further searches for saddles and relaxed 200 poses of the adsorbed gas. The path that is given began as the second potential's proposal. 7 of the lowest paths were then tried in DFT. The record gives one that runs downhill from the gas if there is one, and otherwise the lowest, preferring those without side reactions. Each saddle has a negative curvature in DFT, and was followed down on both sides. A lower path, or another reaction altogether, may exist. Any barrier between the gas and the path's start wasn't searched for in DFT.", "zero_point_terms": "They are harmonic, from the vibrations of 9 atoms at and around the reacting bonds, with all the others held. Each is for r²SCAN+rVV10's own states, and needn't suit a method whose value is between others.", "warnings": "The optimiser's points go through the program's interface for dynamics, which can warn of a trajectory's energy whenever the search jumps to an unrelated structure. A real change of electronic state at a given structure shows against its single point, and is then listed as a doubt."}, "known_errors": ["This sort of step missed our check against measurements. Against 10 barriers from the gas to the dissociation of H₂, CH₄ and NH₃ on elemental metals, derived from experiments, r²SCAN+rVV10 was off by 0.34 eV on average (55% of their mean size), and too low in 9. Of 24 differences over 0.3 eV between those cases, r²SCAN+rVV10 had the right sign in 24, and was off by 0.26 eV (35%) on average. Most of the references are for a rigid face, where ours relaxes. That of H₂ on Ru is on the way in from the gas, where ours is a later saddle. No precursor was checked.", "In 97 random steps of this kind, searched with one potential, a second search with twice the tries found a path more than 0.1 eV lower, or one with no barrier, in 16, where barriers averaged 0.9 eV. Three slower ones hadn't ended, and neither search can find a mechanism that wasn't among its routes.", "On our structures, mostly of non-metals, VASP's single points repeated 133 of r²SCAN+rVV10's barriers to 0.008 eV on average (1% of their mean size), and 159 reaction energies to 0.012 eV (1%). A finer k-mesh moved such values by under 0.01 eV on average (under 1%), and by 0.17 eV at most.", "Energies are electronic ones, extrapolated to no smearing, with no zero-point, thermal or entropy terms and no spin–orbit coupling. They hold for this slab and coverage, and the slab's size wasn't varied for this case."], "doubts": ["Some of these results are doubtful; see the notes after them."], "reacting_bonds": {"site_and_mechanism": "with the molecule's W brought to a Nb atom bonded to ten Nb, and its F to a Nb atom bonded to ten Nb", "bonds_to_break": ["W65–F66"], "pairs_that_the_search_drew_together": ["W65–Nb52", "F66–Nb49"]}, "outcome": "One saddle was found on the path.", "values": [{"quantity": "barrier, with further reactions", "definition": "The energy of the saddle less that of the path's start. It isn't that of the equation as written, since other bonds have changed too (in the path's start, Nb51–F68, Nb63–W65, Nb63–F68 and Nb64–W65 formed, and W65–F68 lengthened by over a fifth).", "eV": {"r²SCAN+rVV10": 0.05, "rev-vdW-DF2": 0.05, "RPBE": 0.1}, "agreement": "The slab's 2 methods with dispersion span 0.00 eV.", "zero_point_term_to_add_eV": {"r²SCAN+rVV10": -0.02}}, {"quantity": "saddle's energy from the gas", "definition": "The energy of the saddle less that of the reactants apart. It's negative where the saddle lies below the gas's level.", "eV": {"r²SCAN+rVV10": -3.11, "rev-vdW-DF2": -2.41, "RPBE": -0.95}, "agreement": "The slab's 2 methods with dispersion agree on the sign, and span 0.70 eV, or 23% of r²SCAN+rVV10's value. RPBE, without dispersion, has the same sign as r²SCAN+rVV10.", "zero_point_term_to_add_eV": {"r²SCAN+rVV10": -0.03}}, {"quantity": "reverse barrier, with further reactions", "definition": "The energy of the saddle less that of the path's end. It isn't that of the equation as written, since other bonds have changed too (in the path's end, Nb51–W65, Nb51–F70, Nb52–F70, Nb56–F70, Nb63–W65 and Nb64–W65 formed, and W65–F70 parted).", "eV": {"r²SCAN+rVV10": 2.37, "rev-vdW-DF2": 2.21, "RPBE": 2.1}, "agreement": "The slab's 2 methods with dispersion span 0.16 eV, or 7% of r²SCAN+rVV10's value.", "zero_point_term_to_add_eV": {"r²SCAN+rVV10": -0.01}}, {"quantity": "reaction energy, with further reactions", "definition": "The energy of the path's end less that of the reactants apart. It's negative where the step releases energy. The product is the minimum in which this path ends, and may not be the lowest. It isn't that of the equation as written, since other bonds have changed too (in the path's end, Nb51–W65, Nb51–F70, Nb52–F70, Nb56–F70, Nb63–W65 and Nb64–W65 formed, and W65–F70 parted).", "eV": {"r²SCAN+rVV10": -5.48, "rev-vdW-DF2": -4.62, "RPBE": -3.05}, "agreement": "The slab's 2 methods with dispersion agree on the sign, and span 0.86 eV, or 16% of r²SCAN+rVV10's value. RPBE, without dispersion, has the same sign as r²SCAN+rVV10.", "zero_point_term_to_add_eV": {"r²SCAN+rVV10": -0.02}}, {"quantity": "reaction energy to the lowest product found", "definition": "The same equation's energy, to the lowest product of a separate search over sites and conformers, which a learned potential proposed and DFT relaxed. No path to that product was calculated. This case's series take this value. Its route or site, before it relaxed: with only the ligand brought to a Nb atom bonded to ten Nb. In it F66 is bonded to Nb63, Nb52 and Nb64.", "eV": {"r²SCAN+rVV10": -4.97, "rev-vdW-DF2": -4.03, "RPBE": -2.33}, "agreement": "The slab's 2 methods with dispersion agree on the sign, and span 0.94 eV, or 19% of r²SCAN+rVV10's value. RPBE, without dispersion, has the same sign as r²SCAN+rVV10."}], "notes": ["In the potential, 2 of the 11 paths that were found reached the product with no saddle.", "No rate is given, since the barrier or the vibrations that were calculated don't support one."], "states": {"about": "All of these are r²SCAN+rVV10's, unless a key names another method. An atom's number is its place in the cell, and a bonded neighbour is any atom within about 1.3 times the sum of the covalent radii, which at a saddle can be a mere contact. Energies count from the surface before the step, with any arriving gas far away. An imaginary wavenumber is from DFT's curvature along a direction that the optimiser's model gave, so its size is a lower limit. Atoms' moments are Hirshfeld's. Where a molecule has no bound empty level, its LUMO is a state of its box. A d band's centre is taken from 10 eV below the Fermi level to 5 eV above. The dipole is the whole cell's, and is positive where its positive end is on top.", "in_order": [{"state": "the surface before the step", "is": "a minimum", "bonded_neighbours_Å": {"Nb49": "10 Nb at 2.77 to 3.29", "Nb52": "10 Nb at 2.78 to 3.29"}, "bader_charges_e": {"Nb49": -0.11, "Nb52": -0.11}, "work_function_eV": 4.67, "d_band_centres_from_the_fermi_level_eV": {"Nb49": 0.74, "Nb52": 0.74}, "dipole_e_Å": 0.04}, {"state": "the arriving gas", "is": "a molecule of WF₆", "lengths_Å": {"W65–F66": 1.84}, "bonded_neighbours_Å": {"W65": "F71 1.84, F70 1.84, F69 1.84, F66 1.84, F67 1.84, F68 1.84", "F66": "W65 1.84"}, "bader_charges_e": {"W65": 3.51, "F66": -0.58}, "homo_lumo_gap_eV": {"r²SCAN+rVV10": 5.94}}, {"state": "the path's start", "is": "a minimum", "energy_eV": -3.15, "lengths_Å": {"W65–F66": 2.18, "W65–Nb52": 2.77, "F66–Nb49": 2.18}, "bonded_neighbours_Å": {"Nb49": "F66 2.18, 10 Nb at 2.74 to 3.48", "Nb52": "F66 2.23, 10 Nb at 2.76 to 3.40, W65 2.77", "W65": "F67 1.85, F71 1.88, F70 1.91, F69 2.02, F66 2.18, F68 2.24, Nb52 2.77, Nb64 2.91, Nb63 3.32", "F66": "W65 2.18, Nb49 2.18, Nb52 2.23"}, "bader_charges_e": {"Nb49": 0.2, "Nb52": 0.35, "W65": 2.21, "F66": -0.77, "sum over the atoms from the gas": -1.95}, "work_function_eV": 5.21, "dipole_e_Å": -0.34, "other_bonds_since_the_reactants": "Nb51–F68, Nb52–F66, Nb63–W65, Nb63–F68, Nb64–W65 and Nb64–F69 formed, and W65–F68 lengthened by over a fifth"}, {"state": "the saddle", "is": "a saddle", "energy_eV": -3.11, "lengths_Å": {"W65–F66": 2.44, "W65–Nb52": 2.71, "F66–Nb49": 2.13}, "imaginary_wavenumber_per_cm": 118, "bonded_neighbours_Å": {"Nb49": "F66 2.13, 10 Nb at 2.74 to 3.43", "Nb52": "F66 2.21, F70 2.36, W65 2.71, 10 Nb at 2.74 to 3.38", "W65": "F67 1.87, F71 1.88, F70 2.00, F69 2.02, F68 2.13, F66 2.44, Nb52 2.71, Nb64 2.84, Nb63 3.13", "F66": "Nb49 2.13, Nb52 2.21, W65 2.44"}, "bader_charges_e": {"Nb49": 0.23, "Nb52": 0.44, "W65": 2.05, "F66": -0.77, "sum over the atoms from the gas": -2.15}, "moments_muB": {"cell": 0.34, "Nb49": 0.01, "Nb52": -0.08, "W65": 0.37, "F66": 0.0}, "work_function_eV": 5.17, "dipole_e_Å": -0.31, "other_bonds_since_the_reactants": "Nb51–F68, Nb52–F66, Nb52–F70, Nb63–W65, Nb63–F68, Nb64–W65 and Nb64–F69 formed"}, {"state": "the path's end", "is": "a minimum", "energy_eV": -5.48, "lengths_Å": {"W65–F66": 3.61, "W65–Nb52": 2.66, "F66–Nb49": 2.24}, "bonded_neighbours_Å": {"Nb49": "F66 2.24, 10 Nb at 2.73 to 3.33", "Nb52": "F66 2.24, F70 2.27, W65 2.66, 10 Nb at 2.83 to 3.33", "W65": "F71 1.87, F69 1.98, F68 1.99, F67 2.00, Nb52 2.66, Nb63 2.75, Nb64 2.92, Nb51 3.12", "F66": "Nb53 2.15, Nb49 2.24, Nb52 2.24"}, "bader_charges_e": {"Nb49": 0.15, "Nb52": 0.66, "W65": 1.44, "F66": -0.77, "sum over the atoms from the gas": -2.91}, "work_function_eV": 4.69, "dipole_e_Å": 0.01, "other_bonds_since_the_reactants": "Nb51–W65, Nb51–F68, Nb51–F70, Nb52–F66, Nb52–F70, Nb53–F66, Nb56–F70, Nb63–W65 and 3 more formed, and W65–F70 parted"}]}, "structures": {"about": "Positions in Å of the reacting groups and the atoms that hold them, with the vacuum along +z. The slab is periodic in its plane, so two bonded atoms may be printed a cell apart. The minima and saddles are r²SCAN+rVV10's.", "the path's start": "Nb49 3.79 5.49 12.91; Nb51 5.86 -0.10 12.93; Nb52 4.84 2.77 12.99; Nb53 6.72 5.43 12.88; Nb56 7.72 2.64 12.91; Nb63 2.80 0.04 12.96; Nb64 1.83 2.62 13.01; W65 3.50 2.25 15.36; F66 4.20 4.17 14.60; F67 2.77 0.82 16.27; F68 4.32 0.35 14.47; F69 1.78 3.25 15.04; F70 5.39 2.21 15.59; F71 3.38 3.40 16.84", "the saddle": "Nb49 3.75 5.49 12.90; Nb51 5.83 -0.12 12.96; Nb52 4.80 2.73 12.93; Nb53 6.71 5.42 12.90; Nb56 7.73 2.62 12.91; Nb63 2.80 0.01 12.94; Nb64 1.83 2.66 13.08; W65 3.57 2.01 15.22; F66 4.33 4.21 14.50; F67 2.54 0.69 16.05; F68 4.29 0.10 14.60; F69 1.89 3.11 15.17; F70 5.56 2.12 15.07; F71 3.77 3.12 16.73", "the path's end": "Nb49 3.66 5.41 12.91; Nb51 5.64 0.02 13.21; Nb52 4.72 2.69 13.07; Nb53 6.64 5.37 12.94; Nb56 7.75 2.71 12.86; Nb63 2.83 -0.03 12.85; Nb64 1.83 2.74 13.15; W65 3.56 1.40 15.08; F66 5.19 4.52 14.28; F67 2.46 -0.26 14.98; F68 5.07 0.14 15.35; F69 1.84 2.37 15.30; F70 6.47 1.99 14.34; F71 4.42 2.72 16.10"}, "notes_on_the_results": {"doubts": ["By the path's start, Nb51–F68, Nb63–W65, Nb63–F68 and Nb64–W65 formed, and W65–F68 lengthened by over a fifth too. The equation doesn't show that, and the energies include it.", "By the path's end, Nb51–W65, Nb51–F70, Nb52–F70 and Nb56–F70 formed, and W65–F70 parted too. The equation doesn't show that, and the energies include it.", "The single point of the saddle has a force of 0.22 eV/Å, where the run that made its structure had 0.02. That run had no spin, and the single point has moments."]}, "run_times": ["search for the step's paths with the learned potential PET-MAD and D3(BJ) (71 atoms): 3,526 s on 16 vCPUs (AMD EPYC).", "first guesses at the step's saddles with the learned potential PET-MAD and D3(BJ) (71 atoms): 258 s on 16 vCPUs (AMD EPYC).", "searches for saddles and their ends with a learned potential, and not DFT, 3 runs (71 atoms): 38 to 198 s each on one shared H100.", "turning groups about their bonds, with no energies: 2 s on 4 vCPUs (Intel Xeon).", "relaxations with a learned potential, and not DFT, 2 runs (71 atoms): 29 to 48 s each on one shared H100.", "checks of the proposed structures with the learned potential PET-MAD and D3(BJ), 2 runs (71 atoms): 17 to 176 s each on 8 vCPUs (AMD EPYC).", "r²SCAN+rVV10 relaxation in our DFT code, with the learned potential PET-MAD choosing the steps, 7 runs (64 to 71 atoms): 118 to 1,425 s each on 16 vCPUs (AMD EPYC, Intel Xeon).", "r²SCAN+rVV10 single point in our DFT code, with a search for lower electronic states, 10 runs (64 to 71 atoms): 994 to 2,589 s each on 16 vCPUs (AMD EPYC, Intel Xeon, Intel Xeon 6975P-C).", "r²SCAN+rVV10 relaxation of a molecule in our DFT code, with the learned potential PET-MAD choosing the steps (7 atoms): 19 s on 8 vCPUs (AMD EPYC).", "r²SCAN+rVV10 single point of a molecule in our DFT code, with a search for lower electronic states (7 atoms): 31 s on 8 vCPUs (AMD EPYC).", "r²SCAN+rVV10 search for saddles and their ends in our DFT code, with the learned potential PET-MAD choosing the steps (71 atoms): 14,434 s on 16 vCPUs (AMD EPYC).", "r²SCAN+rVV10 relaxation in our DFT code, with the learned potential PET-MAD choosing the steps (71 atoms): 1,163 s on 32 vCPUs (Intel Xeon).", "r²SCAN+rVV10 single point in our DFT code, with a search for lower electronic states (71 atoms): 1,045 s on 32 vCPUs (Intel Xeon).", "search for the lowest product with the learned potential PET-MAD and D3(BJ) (71 atoms): 356 s on 16 vCPUs (AMD EPYC).", "rev-vdW-DF2 single point in our DFT code, with a search for lower electronic states, 2 runs (64 to 71 atoms): 645 to 1,017 s each on 16 vCPUs (Intel Xeon).", "RPBE single point in our DFT code, with a search for lower electronic states, 2 runs (64 to 71 atoms): 313 to 783 s each on 16 vCPUs (AMD EPYC, Intel Xeon).", "rev-vdW-DF2 single point of a molecule in our DFT code, with a search for lower electronic states (7 atoms): 14 s on 8 vCPUs (AMD EPYC).", "RPBE single point of a molecule in our DFT code, with a search for lower electronic states (7 atoms): 11 s on 8 vCPUs (AMD EPYC).", "rev-vdW-DF2 single points on 3 structures in our DFT code, with a search for lower electronic states (71 atoms): 553 s on 32 vCPUs (AMD EPYC).", "RPBE single points on 3 structures in our DFT code, with a search for lower electronic states (71 atoms): 1,499 s on 32 vCPUs (Intel Xeon).", "r²SCAN+rVV10 force constants by finite differences in our DFT code, 4 runs (64 to 71 atoms): 639 to 5,162 s each on 16 vCPUs (AMD EPYC, Intel Xeon).", "r²SCAN+rVV10 force constants by finite differences in our DFT code (7 atoms): 131 s on 8 vCPUs (AMD EPYC)."]}